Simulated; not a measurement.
{"formula": "La6MoO12", "space_group": "R-3", "property": "point defect", "of": {"defect": "Mo vacancy"}, "method": {"name": "r²SCAN supercell at one k-point, searched from several starting structures in PBEsol, corrected for its size, and set against HSE06's band edges", "program": "VASP 6.6.1, with our DFT code for the band edges and the permittivity, and pydefect 0.10.1 for the correction", "known_error": "This sort of defect wasn't checked systematically, but donors' levels deeper than 0.1 eV were 0.4 eV from measured ones on average, and anion vacancies' 0.6 eV; formation energies were 0.5 eV off for Schottky and Frenkel pairs, nearly all in halides, and a like calculation of neutral oxygen vacancies was 0.8 eV off."}, "notes": ["Charges from +4 to −6 were calculated, in a supercell of 57 atoms whose images lie 9.9 Å apart. There, at one mean-value k-point, away from Γ, VASP relaxed 77 defect structures with PBEsol, and then, with r²SCAN, the best at each charge that the defect held. A relaxation stops, often at its first step in the second functional, once it is predicted to gain under 4 meV more in the first or 8 meV in the second, and that gain is counted. One that runs out of steps may have up to 50 meV left. The size correction (after Kumagai and Oba) uses a static permittivity of 22 to 36 by axis.", "The remaining notes are on the crystal's structure and ground state.", "The gap in r²SCAN is typically 20 to 30% too narrow, by our tests."], "caution": "Some of these results are doubtful; see the notes after them.", "values": {"host_band_gap_eV": 3.72, "stable_charges": null, "transition_levels": [{"charges": "+4/+3", "above_valence_band_eV": 0.5, "below_conduction_band_eV": 3.22}, {"charges": "+3/+2", "above_valence_band_eV": 0.98, "below_conduction_band_eV": 2.74}, {"charges": "+2/+1", "above_valence_band_eV": 1.14, "below_conduction_band_eV": 2.58}, {"charges": "+1/0", "above_valence_band_eV": 1.48, "below_conduction_band_eV": 2.24}, {"charges": "0/-2", "above_valence_band_eV": 1.6, "below_conduction_band_eV": 2.12}, {"charges": "-2/-3", "above_valence_band_eV": 1.83, "below_conduction_band_eV": 1.89}, {"charges": "-3/-4", "above_valence_band_eV": null, "below_conduction_band_eV": null}, {"charges": "-4/-6", "above_valence_band_eV": null, "below_conduction_band_eV": null}], "formation_energy_with_fermi_level_at_valence_band_top_eV": {"+4": 2.92, "+3": 3.43, "+2": 4.41, "+1": 5.56, "0": 7.04, "-1": 8.85, "-2": 10.24, "-3": 12.08, "-4": null, "-6": 18.16}, "formation_energy_with_fermi_level_in_mid_gap_eV": null, "growth_for_these_energies": {"favours_the_defect": "most", "chemical_potentials_from_elements_at_0_K_eV": {"Mo": -6.9}, "in_equilibrium_with": ["the phases into which the crystal would decompose, in its place", "O₂ gas at 1000 K and 1 bar", "solid La₂O₃ from the Materials Project", "solid La₂MoO₆ from the Materials Project"]}, "opposite_growth": {"chemical_potentials_from_elements_at_0_K_eV": {"Mo": -1.37}, "in_equilibrium_with": ["the phases into which the crystal would decompose, in its place", "solid La₂O₃ from the Materials Project", "solid La₂MoO₆ from the Materials Project", "solid La₄Mo₂O₁₁ from the Materials Project"], "adds_to_formation_energy_eV": 5.54}, "unpaired_electrons": {"+4": 0, "+3": null, "+2": 2, "+1": 1, "0": 2, "-2": 0, "-3": 1, "-4": 0, "-6": 0}}, "structure": {"cell": {"a": 10.294, "c": 9.939}, "sites": [["La", "18f", 0.0482, 0.2566, 0.6486], ["Mo", "3a", 0, 0, 0], ["O", "18f", 0.0375, 0.2277, 0.4046], ["O", "18f", 0.0403, 0.1754, 0.8939]], "relaxed_in": "r²SCAN", "starting_structure": "a calculated one from the Alexandria database"}, "ground_state": {"method": "r²SCAN", "program": "our DFT code", "energy_above_hull_meV_per_atom": 8, "magnetic_order": "none"}, "notes_on_the_results": {"notes": ["Aligned by the mean electrostatic potential, HSE06's valence-band top lies 0.66 eV below r²SCAN's, and its conduction-band bottom 0.29 eV above r²SCAN's, whose gap is 2.78 eV with the supercell's settings. Unless it is said below, a deep level stays put while those edges move, so its depth changes by that edge's shift.", "The level (0/−2) takes more than one electron at once (negative U), and there the charge −1 lies 0.21 eV higher.", "At a charge of −6, its 6 nearest O (at first 1.95 Å away) move about 0.65 Å outwards. At a charge of −3, with one unpaired electron and 92% of the atoms' spin on two O, one O atom nearby moves 1.0 Å, and then has 1 O at 1.35 Å, while 5 other O atoms move 0.7 to 0.9 Å. At a charge of −2, one O atom nearby moves 1.7 Å, and then has 2 O at 1.49 Å. At a charge of 0, with two unpaired electrons and 92% of the atoms' spin on four O, one O atom nearby moves 1.2 Å, and then has 1 O at 1.34 Å, while 3 other O atoms move 0.7 to 1.1 Å, and 4 atoms have between them formed 2 O–O bonds of 1.34 Å. At a charge of +1, with one unpaired electron and 90% of the atoms' spin on two O, one O atom nearby moves 1.6 Å, and then has 2 O at 1.44 to 1.47 Å, while one other O atom moves 1.2 Å, and 5 atoms have between them formed 3 O–O bonds of 1.34 to 1.47 Å.", "At a charge of −4 it or the atoms near it can rearrange, but the best such structure that was found misses being stable by 0.28 eV where it comes nearest: one O atom nearby moves 1.4 Å, and then has 1 O at 1.50 Å, while 3 other O atoms move 0.7 to 1.1 Å.", "These energies put the crystal 8 meV per atom above its competing phases of other formulas, which is within the functional's error, so it is taken as level with them, which narrows the chemical potentials' range or fixes them.", "At a charge of −2 the defect can capture an electron from the conduction-band bottom, which frees 1.89 eV. Its luminescence isn't settled, since with the atoms held the charge of −3 didn't stay on the defect, so these numbers are only for information. The atoms then rearrange, by 13.6 amu^½ Å in mass-weighted distance, and give 1.73 eV to phonons, so the emission peaks at 0.16 eV. An atom moves by 1.5 Å or more, so that distance is too long if a like site lies nearer. By the forces that set off that motion, the phonons' mean energy is 27 meV, and so the Huang–Rhys factor is 63. That makes the band 0.51 eV wide at half its height in the cold, and 0.74 eV at 300 K. The two states' parabolas cross 0.00 eV up, which is the classical barrier to capture without light. Any error in HSE06's gap passes into these energies.", "At a charge of −4 or above, the vacancy's holes can bond the anions around it in many ways. So further starting structures brought those anions together, or moved one towards the empty site. The most promising new structures, if any, were also relaxed in r²SCAN, and count where it finds them clearly lower. A still lower one isn't ruled out. The spin isn't settled, since with three unpaired electrons the charge of +3 lies only about 0.15 eV higher than with one. At a charge of −6 the correction for the cell's size is 4.3 eV. It takes the charge as a point, and hasn't been tested here at so high a charge, so what rests on that state is less sure than usual.", "The closed shell at a charge of −4 came out unstable beside a stable open one, from whose structure it wasn't started. So a lower form or spin of it may have been missed, and its energy and levels aren't settled. That charge may be the lowest in mid-gap, so the energy there isn't settled. With the Fermi level at the conduction-band bottom, La on Mo's site and a distant vacancy of La together cost 2.6 eV less, so there this vacancy may turn into such a pair.", "These numbers aren't settled, and are only for information. The charges that came out stable are +4, +3, +2, +1, 0, −2, −3 and −6. With the Fermi level at the valence-band top, the formation energy came out at 14.39 eV at a charge of −4. Counted from the valence-band top, the runs put the level (−3/−6) at 2.03 eV. In mid-gap the formation energy came out at 6.49 eV.", "With the Fermi level at the valence-band top, the formation energy is 16.42 eV at a charge of −5. By these runs that charge is never stable.", "O₂ is taken as no richer than at 1000 K and 1 bar, and all else is at 0 K. With the Fermi level less than 0.70 eV below the conduction-band bottom its energy is below zero, so it would form until it had pushed the Fermi level back.", "The size correction reaches 4.3 eV, so the energy at a charge of −4 and −6 is less sure. The level (+4/+3) lies inside r²SCAN's own valence band, and would leave the gap if it moved with that edge to HSE06's. By this method, the last hole at a charge of +4 is bound hardly more deeply, if at all, than one that traps itself in the perfect crystal, which gains 0.69 eV with its self-interaction avoided. So it may belong or pass to the host, and that charge may not be stable. The charge +2 is stable by only 0.08 eV, which is within this method's error, so it may not be stable at all. Its structure at a charge of +4, +3 and +2 isn't described here, and may differ by bonds that are broken or made. Each charge's spin was chosen at a k-point that splits degenerate levels, and in PBEsol unless another came close there, so a higher one may be the true one. Only the nearest neighbours are listed, so longer bonds may be left out. In such a compound of Mo, HSE06's gap may be too wide as well as too narrow, and the levels' depths err with it. The edges' error also passes into the formation energies of charged states, and of those with a shallow or localised carrier."]}, "run_times": {"this_property": ["Our DFT code, r²SCAN single point (19 atoms, 54 k-points): 9 s on 4 vCPUs (Intel Xeon 6975P-C).", "Our DFT code, HSE06 single point with band energies (19 atoms, 54 k-points, bands at 2 k-points): 2.5 min on 16 vCPUs (AMD EPYC).", "Our DFT code, r²SCAN single point with band energies (19 atoms, 81 k-points, bands at 4 k-points): 19 s on 4 vCPUs (Intel Xeon Platinum 8488C).", "Our DFT code, r²SCAN DFPT Γ-point phonons, permittivity and Born charges with their ground state (19 atoms, 54 k-points, further k-points of its own for the field's response): 2.0 min on 4 vCPUs (Intel Xeon 6975P-C).", "pydefect, finite-size charge corrections, 95 runs: 2 to 5 s each on 4 vCPUs, summing to 3.8 min.", "Its runs, timed or not, include those on the perfect crystal, and any on an element, but not those behind its hull of competing phases."]}}